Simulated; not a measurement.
{"formula": "Bi3SbO7", "space_group": "P-1", "property": "point defect", "of": {"defect": "F on O's site", "site": ["O", "2i", 0.4703, 0.3775, 0.1839]}, "method": {"name": "HSE06 supercell at one k-point, with the atoms held where r²SCAN left them after a search in PBEsol, and corrected for its size", "program": "VASP 6.6.1, with our DFT code for the band gap and the permittivities, and pydefect 0.10.1 for the correction"}, "notes": ["In such a compound of Bi, HSE06's gap may be too wide as well as too narrow, and the levels' depths err with it.", "The remaining notes are on the crystal's structure and ground state.", "With spin–orbit coupling a gap in r²SCAN is usually too narrow, so it needn't be nearer the real one than the gap without."], "caution": "Some of these results are doubtful; see the notes after them.", "structure": {"cell": {"a": 6.643, "b": 7.032, "c": 7.62, "alpha": 73.5, "beta": 89.24, "gamma": 75.84}, "sites": [["Bi", "2i", 0.2611, 0.543, 0.3678], ["Bi", "2i", 0.2647, 0.4962, 0.8777], ["Bi", "2i", 0.4883, 0.009, 0.2557], ["Sb", "1a", 0, 0, 0], ["Sb", "1b", 0, 0, 0.5], ["O", "2i", 0.0942, 0.9279, 0.2687], ["O", "2i", 0.1118, 0.7026, 0.6189], ["O", "2i", 0.1141, 0.7017, 0.0355], ["O", "2i", 0.2738, 0.0576, 0.524], ["O", "2i", 0.2741, 0.0499, 0.9424], ["O", "2i", 0.4703, 0.3775, 0.1839], ["O", "2i", 0.4722, 0.3381, 0.6371]], "relaxed_in": "r²SCAN", "starting_structure": "a measured one from the Crystallography Open Database"}, "values": {"host_band_gap_eV": 3.53, "stable_charges": [1, -1], "transition_levels": [{"charges": "+1/-1", "above_valence_band_eV": 2.96, "below_conduction_band_eV": 0.57}]}, "ground_state": {"method": "r²SCAN", "program": "our DFT code", "energy_above_hull_meV_per_atom": 0, "magnetic_order": "none"}, "notes_on_the_results": {"notes": ["Charges from +1 to −1 were calculated, in a supercell of 66 atoms whose images lie 10.0 Å apart. There, at one mean-value k-point, away from Γ, VASP relaxed 14 defect structures with PBEsol, and then, with r²SCAN, the best at each charge that the defect held. A relaxation stops, often at its first step in the second functional, once it is predicted to gain under 4 meV more in the first or 8 meV in the second, and that gain is counted. One that runs out of steps may have up to 50 meV left. The size correction (after Kumagai and Oba) uses a static permittivity of 18 to 54 by axis. Of three sites it is on the one that is lowest at a charge of +1, by 0.18 and 0.71 eV in PBEsol. Its other charges were started only there, and on another site its levels may differ. Of the seven sites that O has, only three were calculated.", "VASP then ran HSE06 on three of the defect's structures and on the perfect cell, with the atoms held. Those are the states that were stable in r²SCAN or might become so, and the hybrid hasn't tested any other charge. The valence-band top is the perfect cell's highest level, moved by r²SCAN's step from its k-point to the true top, and the gap of 3.5 eV is HSE06's by our DFT code. These values leave out spin–orbit coupling, which narrows the ground state's gap by 0.25 eV.", "As the Fermi level rises through the gap, the defect's charge goes from +1 to −1. (+1/−1) lies 2.96 eV above the valence-band top and 0.57 eV below the conduction-band bottom. It takes more than one electron at once (negative U), and there the charge 0 lies 0.50 eV higher.", "Counting from the valence-band top, the study from r²SCAN's energies, in the same gap, has (+1/−1) at 2.92 eV.", "At a charge of +1, it has 4 Bi at 2.36 to 2.60 Å and 2 O at 2.81 to 2.86 Å, where O had 4 Bi at 2.15 to 2.53 Å and 2 O at 2.83 Å. At a charge of −1, it has 4 Bi at 2.50 to 2.64 Å and 6 O at 2.60 to 2.96 Å, where O had 4 Bi at 2.15 to 2.53 Å (of which 1 Bi is now 4.06 Å away), and lies 2.2 Å off the site.", "At a charge of −1 it has moved so far that it is really an interstitial beside a vacancy. Only the nearest neighbours are listed, so longer bonds may be left out.", "The remaining notes are on the crystal's structure and ground state.", "Without spin–orbit coupling, a wide gap in r²SCAN of an oxide of Bi is typically within about 10% of the measured edge of absorption."], "on_the_method": {"known_error": "Twenty donors' levels were 0.13 eV from measured ones on average, but the eight deeper than 0.1 eV were 0.3 off and the worst 1.2."}}, "run_times": {"this_property": ["Our DFT code, r²SCAN single point (22 atoms, 36 k-points): 13 s on 4 vCPUs (Intel Xeon 6975P-C).", "Our DFT code, HSE06 single point with band energies (22 atoms, 36 k-points, bands at 3 k-points): 4.4 min on 16 vCPUs (AMD EPYC).", "Our DFT code, r²SCAN single point with band energies (22 atoms, 60 k-points, bands at 4 k-points): 10 s on 16 vCPUs (AMD EPYC).", "Our DFT code, r²SCAN DFPT Γ-point phonons, permittivity and Born charges with their ground state (22 atoms, 48 k-points, further k-points of its own for the field's response): 2.1 min on 16 vCPUs (AMD EPYC).", "pydefect, finite-size charge corrections, 15 runs: 2 to 3 s each on 4 vCPUs (AMD EPYC), summing to 37 s.", "Its runs, timed or not, include those on the perfect crystal, and the semilocal search for the defect's structures."]}}